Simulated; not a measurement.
{"formula": "HgNiPuO6", "space_group": "C2/c", "property": "orbital make-up of the electronic states", "method": {"name": "r²SCAN+U (U = 2.4 eV on Ni and 1 eV on Pu), with Löwdin's projections of the states", "program": "dft", "known_error": "We haven't tested it with a U on an f shell, and without a U another choice of orbitals often changes a share by 10 to 60% of itself, and typically moves a centre by 0.1 eV, or by 0.3 for an early metal's d and 0.7 for a metal's p."}, "notes": ["The DFT code projects the states on free atoms' orbitals, made orthogonal by Löwdin's method, and our own script averages over energy, so counts and shares are approximate.", "A shell's centre is the mean energy of the middle 80% of its filled states, over all its element's atoms, and its marks are the means around their 10% and 90% points. Its count includes its share of the bonds, so a formally empty shell has one too.", "What a shell has below the lowest energy that is counted, as in the 2s bands of N, O and F, is left out, so its count can be short.", "Energies are from the valence-band top, and states are counted down to −12 eV, or −17 for Hg 5d. A shell may have gaps between its marks, so its centre is a mean and needn't be a level. Weight in a distant band can pull a mark far out, and the centre too.", "The U lowers the filled states of the shell that it acts on and raises the empty ones, so these figures depend on its size.", "In reality the 5f states of Pu are much changed by spin–orbit coupling and by correlation, which are left out, so their figures are only a rough guide.", "The shares of the highest filled and the lowest empty state are means over any states that are degenerate with them. Those within 0.3 eV can differ, since a flatter band nearby can outweigh that state.", "The rest of the states lies in shells that aren't named, such as most elements' outer s, or in no orbital, as between the atoms. Most metals' empty p shells aren't projected on, so their neighbours' counts and shares take in part of that weight.", "The d shell of Pu is wide enough to take in part of the neighbours' states, so its weight in the filled states can be too high.", "These states are calculated without spin–orbit coupling, which would split Hg 5d.", "The remaining notes are on the crystal's structure and ground state.", "In our tests on oxides, the gap in r²SCAN with a U missed measured ones by 0.5 eV on average, and was about as often too wide as too narrow.", "With spin–orbit coupling a gap in r²SCAN+U is usually too narrow, so it needn't be nearer the real one than the gap without.", "r²SCAN+U can choose the wrong magnetic order, or give one to a crystal that really has none.", "With a U, an order of the d orbitals can distort a crystal far more than it really does."], "caution": "The crystal's structure or ground state is in some doubt; see the notes after the results.", "values": {"filled_shells": {"Hg 5d": {"electrons_per_atom": 9.7, "centre_eV": -5.0, "lower_mark_eV": -6.3, "upper_mark_eV": -2.6}, "Ni 3d": {"electrons_per_atom": 8.0, "centre_eV": -3.5, "lower_mark_eV": -5.3, "upper_mark_eV": -1.2}, "Pu 6d": {"electrons_per_atom": 1.6, "centre_eV": -3.93, "lower_mark_eV": -5.8, "upper_mark_eV": -1.8}, "Pu 5f": {"electrons_per_atom": 4.8, "centre_eV": -2.06, "lower_mark_eV": -4.0, "upper_mark_eV": -0.8}, "O 2p": {"electrons_per_atom": 4.6, "centre_eV": -2.71, "lower_mark_eV": -5.3, "upper_mark_eV": -0.5}}, "shares_within_0.3_eV_of_the_valence_band_top_percent": {"O 2p": 74, "Ni 3d": 8, "Pu 5f": 7, "Hg 5d": 6, "the rest": 5}, "shares_within_0.3_eV_of_the_conduction_band_bottom_percent": {"O 2p": 43, "Ni 3d": 29, "Pu 5f": 20, "Hg 5d": 1, "Pu 6d": 1, "the rest": 6}, "shares_of_the_highest_filled_state_percent": {"O 2p": 74, "Ni 3d": 7, "Hg 5d": 6, "Pu 5f": 6, "the rest": 6}, "shares_of_the_lowest_empty_state_percent": {"O 2p": 42, "Ni 3d": 28, "Pu 5f": 23, "Hg 5d": 1, "Pu 6d": 1, "the rest": 6}}, "structure": {"cell": {"a": 5.574, "b": 8.679, "c": 10.285, "beta": 90.99}, "sites": [["Hg", "4a", 0, 0, 0], ["Ni", "4e", 0, 0.269, 0.25], ["Pu", "4e", 0, 0.6053, 0.25], ["O", "8f", 0.1117, 0.4342, 0.1459], ["O", "8f", 0.1503, 0.1245, 0.1451], ["O", "8f", 0.1525, 0.2469, 0.6467]], "relaxed_in": "r²SCAN+U (U = 2.4 eV on Ni and 1 eV on Pu)", "starting_structure": "a calculated one from the Alexandria database"}, "ground_state": {"method": "r²SCAN+U", "program": "dft", "energy_above_hull_meV_per_atom": 180, "magnetic_order": "antiferromagnetic", "kind_of_order_is_decided_in_this_method": false}, "notes_on_the_results": {"notes": ["The remaining notes are on the crystal's structure and ground state.", "The crystal's relaxation began in space group P-31c with 18 atoms in the primitive cell, and didn't keep that symmetry.", "The ground state's moments on plutonium are the spins alone, without the orbital moments that spin–orbit coupling brings. The real moments on plutonium, and their order, may be quite different, or they may vanish.", "The magnetic order is undecided, since the lowest states are too close to rank with confidence.", "Against the structure on which the magnetic orders were first compared, the lowest one's relaxation strains the crystal by up to 5.6% and shifts atoms by up to 0.62 Å.", "The electrons with a U may settle in several states, and this is the lowest that a search found in this cell.", "The ground state's band edges weren't searched for again with spin–orbit coupling, so its gap with that may be too wide."]}, "run_times": {"this_property": ["r²SCAN+U single point with density of states (36 atoms, 54 k-points, 396-point k-mesh for the density of states, spin-polarised): 7.2 min on 16 vCPUs (Intel Xeon)."]}}